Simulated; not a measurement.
{"series": "Al0.75Sc0.25N with n Lu on cation sites, in a cell of 48 formula units, stress-free", "what_changes": "the number n", "about": "These values are gathered from the members' own records, and the series may have further members that aren't given here. A pair of members is compared in the methods that have both. The methods disagree on it if two put it in opposite orders, each by more than any stated margin, and it's otherwise too close to tell if one is within that margin. Signs are counted likewise. A percentage is null where the mean size is within the margin. Agreement between methods doesn't show that they're right.", "quantities": [{"quantity": "the rock salt phase's energy over the wurtzite phase's, in meV per formula unit", "methods_and_checks": ["DFT, from structures that the learned potential PET-MAD proposed. Each semilocal functional has its own relaxations, and any other method is a single point on those of r²SCAN+rVV10. Rock salt's cations are always quasi-random. The nearest checks against measurements follow, for r²SCAN+rVV10. The dopant's share past which rock salt is lower than wurtzite, against where it first appears in films: 33% off on 4 values (mark 25%). This missed our marks. It's 49% against 35 to 40% in AlScN, 37% against 58% in ZnMgO, and 19% against 30% in AlCrN."], "members": [{"member": "n = 0 (Al36Sc12N48)", "r²SCAN+rVV10": 157.7, "r²SCAN": 202.4, "PBEsol": 74.5, "LDA": 53.4, "HSE06": 160.3}, {"member": "n = 1 (Al35Sc12LuN48)", "r²SCAN+rVV10": 159.8, "r²SCAN": 204.8, "PBEsol": 77.8, "LDA": 57.1, "HSE06": 165.4}, {"member": "n = 2 (Al34Sc12Lu2N48)", "r²SCAN+rVV10": 171.3, "r²SCAN": 216.8, "PBEsol": 88.5, "LDA": 68.3, "HSE06": 179.3}, {"member": "n = 4 (Al32Sc12Lu4N48)", "r²SCAN+rVV10": 154.8, "r²SCAN": 200.9, "PBEsol": 76.7, "LDA": 56.6, "HSE06": 167.4}, {"member": "n = 6 (Al30Sc12Lu6N48)", "r²SCAN+rVV10": 143.7, "r²SCAN": 189.8, "PBEsol": 69.9, "LDA": 49.7, "HSE06": 161.7}], "agreement": {"margin": 2.0, "all methods": {"on_each_member's_sign": {"agree": 5, "disagree": 0}, "on_each_pair's_order": {"agree": 7, "disagree": 1, "too_close_to_tell": 2}}, "r²SCAN against r²SCAN+rVV10": {"on_each_member's_sign": {"agree": 5, "disagree": 0}, "on_each_pair's_order": {"agree": 9, "disagree": 0, "too_close_to_tell": 1}, "mean_difference": 45.5, "mean_absolute_difference_as_percent_of_the_mean_size": 28.9, "mean_absolute_difference_in_changes_between_members_as_percent_of_their_mean_size": 6.5}, "PBEsol against r²SCAN+rVV10": {"on_each_member's_sign": {"agree": 5, "disagree": 0}, "on_each_pair's_order": {"agree": 8, "disagree": 1, "too_close_to_tell": 1}, "mean_difference": -80.0, "mean_absolute_difference_as_percent_of_the_mean_size": 50.8, "mean_absolute_difference_in_changes_between_members_as_percent_of_their_mean_size": 39.0}, "LDA against r²SCAN+rVV10": {"on_each_member's_sign": {"agree": 5, "disagree": 0}, "on_each_pair's_order": {"agree": 8, "disagree": 1, "too_close_to_tell": 1}, "mean_difference": -100.0, "mean_absolute_difference_as_percent_of_the_mean_size": 63.8, "mean_absolute_difference_in_changes_between_members_as_percent_of_their_mean_size": 42.2}, "HSE06 against r²SCAN+rVV10": {"on_each_member's_sign": {"agree": 5, "disagree": 0}, "on_each_pair's_order": {"agree": 7, "disagree": 1, "too_close_to_tell": 2}, "mean_difference": 9.36, "mean_absolute_difference_as_percent_of_the_mean_size": 5.9, "mean_absolute_difference_in_changes_between_members_as_percent_of_their_mean_size": 62.8}}}, {"quantity": "the wurtzite phase's gap, in eV", "methods_and_checks": ["DFT, from structures that the learned potential PET-MAD proposed. Each semilocal functional has its own relaxations, and any other method is a single point on those of r²SCAN+rVV10. The gap counts a defect's level. The nearest checks against measurements follow. The HSE06 gap, against AlScN, AlBN, AlYN and ZnMgO films: 12% off on 13 values (mark 10%); the changes are 39% off; 7 of 8 go the right way. This missed our marks."], "members": [{"member": "n = 0 (Al36Sc12N48)", "r²SCAN+rVV10": 3.93, "r²SCAN": 3.97, "PBEsol": 3.43, "LDA": 3.4, "HSE06": 4.81}, {"member": "n = 1 (Al35Sc12LuN48)", "r²SCAN+rVV10": 3.92, "r²SCAN": 3.95, "PBEsol": 3.43, "LDA": 3.4, "HSE06": 4.79}, {"member": "n = 2 (Al34Sc12Lu2N48)", "r²SCAN+rVV10": 3.86, "r²SCAN": 3.89, "PBEsol": 3.38, "LDA": 3.35, "HSE06": 4.76}, {"member": "n = 4 (Al32Sc12Lu4N48)", "r²SCAN+rVV10": 3.74, "r²SCAN": 3.78, "PBEsol": 3.27, "LDA": 3.24, "HSE06": 4.65}, {"member": "n = 6 (Al30Sc12Lu6N48)", "r²SCAN+rVV10": 3.63, "r²SCAN": 3.68, "PBEsol": 3.14, "LDA": 3.09, "HSE06": 4.53}], "agreement": {"margin": 0.03, "all methods": {"on_each_member's_sign": {"agree": 5, "disagree": 0}, "on_each_pair's_order": {"agree": 8, "disagree": 0, "too_close_to_tell": 2}}, "r²SCAN against r²SCAN+rVV10": {"on_each_member's_sign": {"agree": 5, "disagree": 0}, "on_each_pair's_order": {"agree": 9, "disagree": 0, "too_close_to_tell": 1}, "mean_difference": 0.038, "mean_absolute_difference_as_percent_of_the_mean_size": 1.0, "mean_absolute_difference_in_changes_between_members_as_percent_of_their_mean_size": 6.4}, "PBEsol against r²SCAN+rVV10": {"on_each_member's_sign": {"agree": 5, "disagree": 0}, "on_each_pair's_order": {"agree": 9, "disagree": 0, "too_close_to_tell": 1}, "mean_difference": -0.486, "mean_absolute_difference_as_percent_of_the_mean_size": 12.7, "mean_absolute_difference_in_changes_between_members_as_percent_of_their_mean_size": 9.0}, "LDA against r²SCAN+rVV10": {"on_each_member's_sign": {"agree": 5, "disagree": 0}, "on_each_pair's_order": {"agree": 9, "disagree": 0, "too_close_to_tell": 1}, "mean_difference": -0.52, "mean_absolute_difference_as_percent_of_the_mean_size": 13.6, "mean_absolute_difference_in_changes_between_members_as_percent_of_their_mean_size": 12.8}, "HSE06 against r²SCAN+rVV10": {"on_each_member's_sign": {"agree": 5, "disagree": 0}, "on_each_pair's_order": {"agree": 8, "disagree": 0, "too_close_to_tell": 2}, "mean_difference": 0.892, "mean_absolute_difference_as_percent_of_the_mean_size": 23.4, "mean_absolute_difference_in_changes_between_members_as_percent_of_their_mean_size": 12.8}}}, {"quantity": "the barrier to uniform reversal by the layered hexagonal structure, in meV per formula unit", "methods_and_checks": ["DFT, from structures that the learned potential PET-MAD proposed. Each semilocal functional has its own relaxations, and any other method is a single point on those of r²SCAN+rVV10. A barrier is its top over the starting state, so it leaves out the larger climb from any lower structure on the way. Barriers have no measured values. The nearest checks against measurements follow, for r²SCAN+rVV10. The steepest slope of a uniform reversal's energy against its polarisation, in stress-free cells, against alloy films' coercive fields: 4.0 times as large on 9 values (mark 50%). This missed our marks. In clamped AlScN it's 6 times. Films switch by nuclei and moving walls. That slope's relative changes, against those of coercive fields: the changes are 39% off; 12 of 14 go the right way. This met our marks."], "members": [{"member": "n = 0 (Al36Sc12N48)", "r²SCAN+rVV10": 117.4, "r²SCAN": 126.8, "PBEsol": 85.4, "LDA": 79.8, "HSE06": 115.3}, {"member": "n = 1 (Al35Sc12LuN48)", "r²SCAN+rVV10": 118.6, "r²SCAN": 128.0, "PBEsol": 86.4, "LDA": 80.9, "HSE06": 117.2}, {"member": "n = 2 (Al34Sc12Lu2N48)", "r²SCAN+rVV10": 120.9, "r²SCAN": 130.7, "PBEsol": 86.3, "LDA": 80.6, "HSE06": 119.5}, {"member": "n = 4 (Al32Sc12Lu4N48)", "r²SCAN+rVV10": 110.1, "r²SCAN": 119.7, "PBEsol": 77.5, "LDA": 71.9, "HSE06": 110.0}, {"member": "n = 6 (Al30Sc12Lu6N48)", "r²SCAN+rVV10": 97.7, "r²SCAN": 107.3, "PBEsol": 65.6, "LDA": 59.6, "HSE06": 98.9}], "agreement": {"margin": 2.0, "all methods": {"on_each_member's_sign": {"agree": 5, "disagree": 0}, "on_each_pair's_order": {"agree": 7, "disagree": 0, "too_close_to_tell": 3}}, "r²SCAN against r²SCAN+rVV10": {"on_each_member's_sign": {"agree": 5, "disagree": 0}, "on_each_pair's_order": {"agree": 9, "disagree": 0, "too_close_to_tell": 1}, "mean_difference": 9.56, "mean_absolute_difference_as_percent_of_the_mean_size": 8.5, "mean_absolute_difference_in_changes_between_members_as_percent_of_their_mean_size": 1.8}, "PBEsol against r²SCAN+rVV10": {"on_each_member's_sign": {"agree": 5, "disagree": 0}, "on_each_pair's_order": {"agree": 7, "disagree": 0, "too_close_to_tell": 3}, "mean_difference": -32.7, "mean_absolute_difference_as_percent_of_the_mean_size": 29.0, "mean_absolute_difference_in_changes_between_members_as_percent_of_their_mean_size": 10.4}, "LDA against r²SCAN+rVV10": {"on_each_member's_sign": {"agree": 5, "disagree": 0}, "on_each_pair's_order": {"agree": 7, "disagree": 0, "too_close_to_tell": 3}, "mean_difference": -38.4, "mean_absolute_difference_as_percent_of_the_mean_size": 34.0, "mean_absolute_difference_in_changes_between_members_as_percent_of_their_mean_size": 10.7}, "HSE06 against r²SCAN+rVV10": {"on_each_member's_sign": {"agree": 5, "disagree": 0}, "on_each_pair's_order": {"agree": 9, "disagree": 0, "too_close_to_tell": 1}, "mean_difference": -0.76, "mean_absolute_difference_as_percent_of_the_mean_size": 1.1, "mean_absolute_difference_in_changes_between_members_as_percent_of_their_mean_size": 14.4}}}, {"quantity": "the barrier on the lowest free path found, in meV per formula unit", "methods_and_checks": ["DFT, from structures that the learned potential PET-MAD proposed. Each semilocal functional has its own relaxations, and any other method is a single point on those of r²SCAN+rVV10. A barrier is its top over the starting state, so it leaves out the larger climb from any lower structure on the way. On a free path the rows of atoms needn't reverse in step, so its barrier depends on the cell's size. The main method is r²SCAN+rVV10. The other methods have only the saddle that is highest in the main one. Barriers have no measured values. The nearest checks against measurements follow, for r²SCAN+rVV10. The steepest slope of a uniform reversal's energy against its polarisation, in stress-free cells, against alloy films' coercive fields: 4.0 times as large on 9 values (mark 50%). This missed our marks. In clamped AlScN it's 6 times. Films switch by nuclei and moving walls. That slope's relative changes, against those of coercive fields: the changes are 39% off; 12 of 14 go the right way. This met our marks."], "members": [{"member": "n = 0 (Al36Sc12N48)", "r²SCAN+rVV10": 75.2, "r²SCAN": 73.2, "PBEsol": 71.4, "LDA": 73.4, "HSE06": 72.3}, {"member": "n = 1 (Al35Sc12LuN48)", "r²SCAN+rVV10": 75.3, "r²SCAN": 72.4, "PBEsol": 71.5, "LDA": 74.5, "HSE06": 71.1}, {"member": "n = 2 (Al34Sc12Lu2N48)", "r²SCAN+rVV10": 71.6, "r²SCAN": 69.0, "PBEsol": 67.6, "LDA": 70.0, "HSE06": 67.7}, {"member": "n = 4 (Al32Sc12Lu4N48)", "r²SCAN+rVV10": 67.0, "r²SCAN": 64.9, "PBEsol": 62.0, "LDA": 63.8, "HSE06": 62.4}, {"member": "n = 6 (Al30Sc12Lu6N48)", "r²SCAN+rVV10": 60.0, "r²SCAN": 59.0, "PBEsol": 54.3, "LDA": 54.6, "HSE06": 56.1}], "agreement": {"margin": 2.0, "all methods": {"on_each_member's_sign": {"agree": 5, "disagree": 0}, "on_each_pair's_order": {"agree": 9, "disagree": 0, "too_close_to_tell": 1}}, "r²SCAN against r²SCAN+rVV10": {"on_each_member's_sign": {"agree": 5, "disagree": 0}, "on_each_pair's_order": {"agree": 9, "disagree": 0, "too_close_to_tell": 1}, "mean_difference": -2.12, "mean_absolute_difference_as_percent_of_the_mean_size": 3.0, "mean_absolute_difference_in_changes_between_members_as_percent_of_their_mean_size": 11.3}, "PBEsol against r²SCAN+rVV10": {"on_each_member's_sign": {"agree": 5, "disagree": 0}, "on_each_pair's_order": {"agree": 9, "disagree": 0, "too_close_to_tell": 1}, "mean_difference": -4.46, "mean_absolute_difference_as_percent_of_the_mean_size": 6.4, "mean_absolute_difference_in_changes_between_members_as_percent_of_their_mean_size": 12.9}, "LDA against r²SCAN+rVV10": {"on_each_member's_sign": {"agree": 5, "disagree": 0}, "on_each_pair's_order": {"agree": 9, "disagree": 0, "too_close_to_tell": 1}, "mean_difference": -2.56, "mean_absolute_difference_as_percent_of_the_mean_size": 3.7, "mean_absolute_difference_in_changes_between_members_as_percent_of_their_mean_size": 27.8}, "HSE06 against r²SCAN+rVV10": {"on_each_member's_sign": {"agree": 5, "disagree": 0}, "on_each_pair's_order": {"agree": 9, "disagree": 0, "too_close_to_tell": 1}, "mean_difference": -3.9, "mean_absolute_difference_as_percent_of_the_mean_size": 5.6, "mean_absolute_difference_in_changes_between_members_as_percent_of_their_mean_size": 9.5}}}, {"quantity": "the polarisation that reverses by the layered hexagonal structure, in μC/cm²", "methods_and_checks": ["DFT, from structures that the learned potential PET-MAD proposed. Each semilocal functional has its own relaxations, and any other method is a single point on those of r²SCAN+rVV10. The nearest checks against measurements follow, for r²SCAN+rVV10. The polarisation, against the remanent one of AlScN, AlBN, AlYN, AlGdN, GaScN and ZnMgO films: 7% off on 15 values (mark 10%); the changes are 37% off; 6 of 6 go the right way. This met our marks."], "members": [{"member": "n = 0 (Al36Sc12N48)", "r²SCAN+rVV10": 116.9, "r²SCAN": 117.3, "PBEsol": 115.6, "LDA": 116.6}, {"member": "n = 1 (Al35Sc12LuN48)", "r²SCAN+rVV10": 116.1, "r²SCAN": 116.4, "PBEsol": 114.7, "LDA": 115.7}, {"member": "n = 2 (Al34Sc12Lu2N48)", "r²SCAN+rVV10": 114.1, "r²SCAN": 114.4, "PBEsol": 112.6, "LDA": 113.5}, {"member": "n = 4 (Al32Sc12Lu4N48)", "r²SCAN+rVV10": 109.7, "r²SCAN": 110.3, "PBEsol": 108.0, "LDA": 108.6}, {"member": "n = 6 (Al30Sc12Lu6N48)", "r²SCAN+rVV10": 104.2, "r²SCAN": 105.2, "PBEsol": 102.1, "LDA": 102.1}], "agreement": {"margin": 0.3, "all methods": {"on_each_member's_sign": {"agree": 5, "disagree": 0}, "on_each_pair's_order": {"agree": 10, "disagree": 0}}, "r²SCAN against r²SCAN+rVV10": {"on_each_member's_sign": {"agree": 5, "disagree": 0}, "on_each_pair's_order": {"agree": 10, "disagree": 0}, "mean_difference": 0.52, "mean_absolute_difference_as_percent_of_the_mean_size": 0.5, "mean_absolute_difference_in_changes_between_members_as_percent_of_their_mean_size": 5.3}, "PBEsol against r²SCAN+rVV10": {"on_each_member's_sign": {"agree": 5, "disagree": 0}, "on_each_pair's_order": {"agree": 10, "disagree": 0}, "mean_difference": -1.6, "mean_absolute_difference_as_percent_of_the_mean_size": 1.4, "mean_absolute_difference_in_changes_between_members_as_percent_of_their_mean_size": 6.0}, "LDA against r²SCAN+rVV10": {"on_each_member's_sign": {"agree": 5, "disagree": 0}, "on_each_pair's_order": {"agree": 10, "disagree": 0}, "mean_difference": -0.9, "mean_absolute_difference_as_percent_of_the_mean_size": 0.8, "mean_absolute_difference_in_changes_between_members_as_percent_of_their_mean_size": 13.5}}}]}